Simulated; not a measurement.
{"film": "amorphous In–Zn oxide (In:Zn = 1:1)", "defect": "one added H", "method": "Plane-wave PAW DFT in VASP 6.6.1, with the potentials In_d, Ga_d_GW, Zn, O and H, at 450 eV, in a periodic amorphous cell of about 72 metal atoms, made self-consistent at the one k-point (¼, ¼, ¼). Each run begins with a rough one in PBEsol, which in a charged cell gives a BRMIX warning, as it starts from neutral atoms. Every run is a single point at a structure that r²SCAN relaxed in our DFT code, in a cell that a learned potential had quenched. A defect's structure is a minimum from a search about one site. It needn't be the lowest there, nor its charge the stable one. The cell has one defect for about 100 O, and a uniform background cancels any charge. Its O are matched to the perfect film's by the least movement, which also names any vacant site, and a distance from the defect is from the nearest of that site and its H. The O K edge is the absorption of X-rays by one O's 1s electron, in the dipole approximation, as the mean of three polarisations. The cell is made self-consistent, without spin, with a whole 1s electron or half of one taken from that O and from the cell, in the meta-GGA r²SCAN or LAK. With that density held, the empty levels are found at four special k-points. A line's energy is its level, plus the cost in total energy of the whole hole in the same functional, plus one constant for each method, which puts crystalline ZnO's highest peak at 537.6 eV, the median of seven published spectra, which span 1.1 eV. Lines are Gaussians, 1 eV wide at half height, and there are no vibrations or excitations of a second electron. Everything is for 528 to 548 eV. The edge is where the cross-section first reaches 0.25 Mb, the mean energy is weighted by it, and a peak is a maximum that stands out by 3% of the highest. An initial-state shift is the depth of r²SCAN's 1s level with no hole, less the mean in the perfect cell. For that, the levels of the half of the atoms that lie furthest from the defect are aligned with the perfect cell's. The O is the hydroxyl's, or at a vacancy the one within 4 Å whose level the vacancy changes most, up or down. It's compared with the O at the same site of the perfect film. A film's spectrum would be the mean over all its O. The initial-state shifts aren't corrected for the charged defect's periodic images or background. In, Ga and Zn count as bonded to O within 2.65, 2.35 and 2.5 Å, and to H within 2.45, 2.2 and 2.25, and H to O within 1.3.", "film's_making": "The film is modelled by 7 cubic, periodic and stoichiometric cells of 162 atoms, with no surface and no hydrogen of their own. A learned potential cooled each from a melt, at 10 K/ps from 1,900 to 700 K, at no pressure. 5 more of this film's cells were dropped for beginning to crystallise. r²SCAN relaxed the cells to zero pressure, though a cube keeps a shear stress of about 1 GPa, and aged them: it put a vacancy (neutral, and +2) or a proton at each O, or a hydride beside each metal atom, relaxed, undid that and relaxed again, and kept any form that was over 0.04 eV lower with no O–O or metal–metal bond. A wider search can still find lower ones. A sputtered or ALD film isn't made so, and its structure may differ.", "known_errors": "At three sites in r²SCAN with a whole hole, a 3×3×3 mesh in place of the four k-points changed the cross-section by 1% on average, and moved the edge and peaks by at most 0.1 eV, though a faint peak can come or go. No larger cell was tried, and no second code has repeated a spectrum.", "lab_check": "Six measured peaks of crystalline β-Ga₂O₃, In₂O₃ and Mg(OH)₂ were compared with our nearest ones. On the scale that we had fixed beforehand, from the highest peaks of ZnO and MgO, r²SCAN's with a whole hole were 1.0 eV off on average, or 30% of the peaks' spacing, which misses our bar of 15%. That matched different peaks of MgO, so after seeing the spectra we set the scale here on ZnO alone. On it the miss is 0.5 eV (15%) with a whole hole in either functional, which is no fresh test. Half a hole does as well on the oxides, but gives no separate first peak in the hydroxide. The heights weren't checked, and we found no measured spectrum of a film like these or of a defect.", "series": "O K edges: added H atoms in amorphous In–Zn oxide (In:Zn = 1:1)", "cell": {"name": "cell 1, site 74", "atoms_with_no_defect": "In36 Zn36 O90", "side_Å": 12.82, "film's_density_g/cm³": 6.32}, "charge": "+1", "hydrogen_is": "a hydroxyl", "atoms_within_4_Å_of_the_defect_or_described_below,_by_their_numbers_in_this_cell,_xyz_in_Å": "H 162: 0.00 0.00 0.00; O 74: 0.08 0.94 -0.33; O 140: 0.39 -1.51 0.73; In 10: 0.12 2.07 1.43; O 149: 0.10 -1.10 -2.45; In 20: 1.38 0.82 -2.15; In 30: 1.28 -2.17 -1.06; Zn 61: -1.58 1.59 -1.65; Zn 48: 1.06 -1.02 2.49; O 91: -2.67 0.02 -1.33; O 123: 2.70 -0.64 -1.20; Zn 59: -1.06 -2.76 1.09; O 144: -2.14 1.88 1.45; O 116: 0.87 0.92 3.05; O 124: -1.76 -2.93 -0.80; O 92: -0.26 1.50 -3.26; In 18: -2.00 -1.39 -2.81; In 26: -3.76 0.14 0.39; Zn 40: 3.73 -0.83 0.47; O 143: 2.22 2.86 1.41; O 153: -2.29 -2.04 2.40; O 82: 2.61 2.39 -1.68", "about_this_form": ["The film doesn't go back once this defect is undone, so its changes include a lasting rearrangement."], "O": "atom 74", "is": "a hydroxyl's O", "neighbours_(and_how_many_O_each_metal_has)": "In at 2.09 Å (5 O), Zn at 2.21 Å (5 O), In at 2.24 Å (6 O); H at 1.005 Å", "from_the_defect_Å": 1.0, "in_the_perfect_film": "Zn at 1.96 Å (4 O), In at 2.02 Å (5 O), In at 2.14 Å (6 O)", "moved_from_there_Å": 0.33, "initial-state_shift_in_r²SCAN_eV": 0.81, "of_which_the_change_from_the_perfect_film_eV": 1.16, "absorption_in_the_perfect_film": {"cross-section_in_Mb_at_every_0.5_eV_from_528_eV": {"r²SCAN, whole hole": "0.00 0.00 0.00 0.01 0.05 0.12 0.21 0.33 0.45 0.54 0.68 0.93 0.96 0.71 0.61 0.73 0.82 0.78 0.70 0.60 0.56 0.58 0.58 0.58 0.57 0.52 0.46 0.41 0.36 0.34 0.34 0.34 0.34 0.35 0.33 0.32 0.35 0.37 0.38 0.40 0.41", "r²SCAN, half a hole": "0.00 0.00 0.01 0.03 0.08 0.16 0.26 0.36 0.45 0.53 0.72 0.93 0.95 0.80 0.76 0.85 0.93 0.93 0.83 0.74 0.71 0.70 0.71 0.76 0.74 0.65 0.59 0.51 0.46 0.44 0.42 0.41 0.41 0.38 0.36 0.38 0.38 0.40 0.42 0.44 0.47", "LAK, whole hole": "0.00 0.00 0.00 0.02 0.07 0.14 0.23 0.35 0.46 0.55 0.71 0.94 0.92 0.69 0.61 0.74 0.81 0.76 0.66 0.56 0.52 0.54 0.55 0.54 0.54 0.51 0.46 0.41 0.35 0.33 0.33 0.33 0.34 0.34 0.32 0.32 0.35 0.36 0.38 0.40 0.41"}, "peaks_in_eV_(and_Mb)": {"r²SCAN, whole hole": "533.8 (1.00), 536.0 (0.82)", "r²SCAN, half a hole": "533.8 (0.97), 536.3 (0.95), 539.7 (0.77)", "LAK, whole hole": "533.7 (0.97), 536.0 (0.81), 538.8 (0.55)"}, "edge_eV": {"r²SCAN, whole hole": 531.16, "r²SCAN, half a hole": 530.97, "LAK, whole hole": 531.09}, "mean_energy_eV": {"r²SCAN, whole hole": 538.33, "r²SCAN, half a hole": 538.43, "LAK, whole hole": 538.26}}, "absorption_with_the_defect": {"cross-section_in_Mb_at_every_0.5_eV_from_528_eV": {"r²SCAN, whole hole": "0.00 0.00 0.00 0.00 0.00 0.00 0.00 0.02 0.06 0.13 0.23 0.32 0.41 0.47 0.56 0.72 0.86 0.94 0.96 1.01 1.16 1.41 1.31 1.02 0.90 0.88 0.83 0.73 0.57 0.44 0.37 0.34 0.32 0.31 0.30 0.27 0.28 0.28 0.26 0.28 0.29", "r²SCAN, half a hole": "0.00 0.00 0.00 0.00 0.00 0.00 0.01 0.04 0.08 0.15 0.24 0.33 0.41 0.46 0.53 0.62 0.73 0.80 0.78 0.73 0.90 1.05 1.10 1.23 1.26 1.26 1.28 1.23 1.00 0.75 0.60 0.53 0.48 0.44 0.38 0.37 0.36 0.33 0.34 0.34 0.34", "LAK, whole hole": "0.00 0.00 0.00 0.00 0.00 0.00 0.00 0.02 0.06 0.13 0.21 0.31 0.39 0.45 0.54 0.72 0.90 0.97 0.99 1.04 1.14 1.36 1.28 0.97 0.82 0.83 0.82 0.74 0.58 0.44 0.36 0.33 0.31 0.31 0.30 0.28 0.28 0.28 0.26 0.27 0.29"}, "peaks_in_eV_(and_Mb)": {"r²SCAN, whole hole": "538.6 (1.43)", "r²SCAN, half a hole": "536.6 (0.80), 541.1 (1.29)", "LAK, whole hole": "538.6 (1.38)"}, "edge_eV": {"r²SCAN, whole hole": 533.12, "r²SCAN, half a hole": 533.06, "LAK, whole hole": 533.19}, "mean_energy_eV": {"r²SCAN, whole hole": 539.29, "r²SCAN, half a hole": 539.92, "LAK, whole hole": 539.29}}, "change_from_the_perfect_film_eV": {"edge": {"r²SCAN, whole hole": 1.96, "r²SCAN, half a hole": 2.09, "LAK, whole hole": 2.1}, "mean energy": {"r²SCAN, whole hole": 0.97, "r²SCAN, half a hole": 1.49, "LAK, whole hole": 1.03}}, "run_times": ["r²SCAN ground state, with core levels and field gradients, in VASP, 2 runs (162 to 163 atoms): 546 to 847 s each on 16 vCPUs (AMD EPYC, Intel Xeon).", "r²SCAN single point with a core hole, and its absorption at that density, in VASP, 2 runs (162 to 163 atoms): 1,348 to 1,549 s each on 16 vCPUs (Intel Xeon).", "r²SCAN single point with half a core hole, and its absorption at that density, in VASP, 2 runs (162 to 163 atoms): 1,547 to 1,587 s each on 16 vCPUs (AMD EPYC, Intel Xeon).", "LAK single point with a core hole, and its absorption at that density, in VASP, 2 runs (162 to 163 atoms): 2,186 to 2,195 s each on 16 vCPUs (AMD EPYC, Intel Xeon).", "LAK ground state, with core levels and field gradients, in VASP, 2 runs (162 to 163 atoms): 934 to 950 s each on 16 vCPUs (AMD EPYC)."]}